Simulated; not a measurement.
{"step": "BN(CH3)2* → N(CH3)2* + B*", "face": "W(110)", "about": "Part of a network of reactions for the thermal atomic layer deposition of W on itself. The slab was cut from the crystal at rev-vdW-DF2's lattice (a = 3.172 Å), and is 6.7 Å thick, with its lowest 50% of atoms held. In rev-vdW-DF2's tests of this slab with Cl, CO and an adatom, a finer k-mesh than the energies' moved an energy of adsorption by up to 0.04 eV (2.1%), a wider cell (where the site was the same) by 0.010 eV (0.5%), and more held layers by 0.02 eV (0.8%), where the percentages are of those energies' mean size.", "method": "Plane-wave PAW DFT in our DFT code. rev-vdW-DF2 made the structures and vibrations, from starts that learned potentials proposed, and r²SCAN+rVV10, optB88-vdW and RPBE are single points on those structures. optB88-vdW is close kin to rev-vdW-DF2, so their agreement shows little, and RPBE has no dispersion, so it binds large fragments too weakly. A star marks what is adsorbed. Each fragment is alone in its cell on a clean face, where a film that grows is crowded and rough. Energies are electronic, with no zero-point energy unless they say so. The slab is W64, with its lowest 32 atoms held, in a cell of 1.14 nm² by 25 Å, with a dipole correction. Its k-mesh is 3×3 for structures and 3×3 for energies, which are extrapolated from a Gaussian smearing of 0.2 eV. Each energy had a search for lower electronic states. rev-vdW-DF2's also tested for a magnet, and the other methods have spin only where it found one. Wavenumbers are with the slab held still, so by the reduced mass the stretch of a bond to one of its atoms is too low, by up to about half where that atom is much the lighter. Reactants and products are each at their lowest found, and apart, from runs that aren't among those timed here. Atoms count as bonded within 1.22 times the sum of their covalent radii plus 0.1 Å, and hollows of different stacking aren't told apart.", "search": "The learned potential PET-MAD began 18 scans and 40 guesses with the bonds half made, and refined the lowest, which it also tried at 24 other places. Another learned potential climbed from 32 copies of the lowest tops. DFT tried 2 of the lowest paths, and a lower one may exist. Moves between sites and conformers are taken to be faster than the step. One calculator jumped between all these structures, which is the likely cause of any warning on its trajectory's energy.", "known_errors": ["Against 15 barriers of small molecules on Ru, Rh, Ir and NiAl, derived from measurements (three are those of functionals that match molecular beams, one of them RPBE), the mean absolute error was 0.41 eV (46% of the mean size) in rev-vdW-DF2, 0.50 (55%) in r²SCAN+rVV10, 0.35 (39%) in optB88-vdW and 0.16 (18%) in RPBE. On average rev-vdW-DF2 put the 7 from the gas 0.56 eV (77%) too low, the 5 splittings on the surface 0.29 eV (31%) too low and the 3 recombinations 0.28 eV (22%) too high. In rev-vdW-DF2, 29 differences between them of over 0.2 eV (0.87 on average) were 58% off, and 86% had the right sign. So rev-vdW-DF2 missed our pass mark (0.2 eV and 25%, with differences under 50% off and 85% right in sign). RPBE met it. Trends between faces are barely tested. No measured case had a halogen, a precursor or a large ligand, or was on Mo or a silicide.", "A random 162 steps were searched again on PET-MAD alone, about three times as hard and from another seed. In rev-vdW-DF2 its top was over 0.1 eV lower (about 14% of a typical barrier) in 24, and that much higher in 11. Only 10 of the lower ones were converged saddles that lead to the products, and those were at most 0.5 eV lower.", "As a test of the program alone, VASP made r²SCAN+rVV10 single points on the same structures for 1099 steps of smaller fragments without spin. Its barriers differed from our DFT code's by a mean 0.004 eV (0.6% of their mean size), and by at most 0.03."], "outcome": "The top is a saddle that was converged on DFT's forces, with a negative curvature along its mode. DFT relaxations from its two sides gave the structures before and after it. Those could stop at 0.05 eV/Å, so either may be a shelf and no true minimum.", "top_above_the_reactants_eV": {"rev-vdW-DF2": 1.31, "r²SCAN+rVV10": 1.37, "optB88-vdW": 1.3, "RPBE": 1.29, "range": "0.08 eV, 6% of their mean size (0.07 eV without RPBE)"}, "reaction_energy_eV": {"rev-vdW-DF2": 0.44, "r²SCAN+rVV10": 0.35, "optB88-vdW": 0.47, "RPBE": 0.6, "range": "0.25 eV, 54% of their mean size (0.12 eV without RPBE)", "signs": "agree"}, "rates": {"about": "By transition-state theory, at kT/h over the highest in free energy of the top and the two sides, with no tunnelling, diffusion or count of equivalent paths. Where two fragments meet, a constant is per site, and is to be multiplied by both coverages. The adsorbate's atoms vibrate harmonically on a rigid slab, with imaginary modes and those under 50 cm⁻¹ raised to that, which understates the entropy of what is loosely bound.", "°C": [200, 300, 400], "forward": {"rev-vdW-DF2_zero_point_change_to_the_top_eV": -0.07, "rev-vdW-DF2_prefactor_over_the_top_at_300_°C_per_s": "5.8e+12", "log10_rate_constant_per_s": {"rev-vdW-DF2": [-0.5, 1.9, 3.5], "r²SCAN+rVV10": [-1.1, 1.3, 3.1], "optB88-vdW": [-0.4, 1.9, 3.6], "RPBE": [-0.3, 2.0, 3.6], "range": [0.8, 0.7, 0.5], "range_without_RPBE": [0.7, 0.6, 0.5]}}, "backward": {"rev-vdW-DF2_zero_point_change_to_the_top_eV": 0.0, "rev-vdW-DF2_prefactor_over_the_top_at_300_°C_per_s": "1.2e+13", "log10_rate_constant_per_s": {"rev-vdW-DF2": [3.9, 5.5, 6.7], "r²SCAN+rVV10": [2.2, 4.1, 5.5], "optB88-vdW": [4.2, 5.8, 6.9], "RPBE": [5.7, 7.0, 7.9], "range": [3.5, 2.9, 2.4], "range_without_RPBE": [2.0, 1.7, 1.4]}}}, "in_rev-vdW-DF2": {"apart": {"BN(CH3)2*": "B to 4 W; N to 1 W", "B*": "B to 4 W", "N(CH3)2*": "N to 2 W"}, "along_the_path": {"before": {"eV_against_the_top_on_the_structures_mesh": -1.16, "parting_B1–N2_Å": 1.48, "bonded": "B to 3 W; N to 1 W"}, "top": {"eV_against_the_top_on_the_structures_mesh": 0.0, "parting_B1–N2_Å": 2.34, "bonded": "B to 4 W; N to 1 W"}, "after": {"eV_against_the_top_on_the_structures_mesh": -0.15, "parting_B1–N2_Å": 2.98, "bonded": "B to 4 W; N to 1 W"}}, "at_the_top": {"bonds_to_the_slab_Å": {"B1–W(s)": [2.12, 2.12, 2.41, 2.48], "N2–W(s)": [2.05]}, "own_bonds_Å": {"N2–C3": 1.46, "N2–C7": 1.46}, "bader_charge_e": -0.91, "bader_charges_e": {"B1": -0.59, "N2": -1.03, "C3": 0.32, "C7": 0.32}, "work_function_eV": {"clean": 5.02, "with_it": 4.46}, "d_band_centre_of_the_bonded_atoms_when_clean_eV": 0.0, "largest_move_of_a_slab_atom_Å": 0.28, "wavenumbers_cm-1": "245i 70 102 110 183 221 278 295 328 512 538 568 910 996 1047 1090 1111 1187 1365 1384 1398 1411 1420 1429 2882 2886 2942 2944 2982 2985", "structure_Å": "B1 0.00 0.00 1.25; N2 1.70 -1.20 2.33; C3 2.46 -0.28 3.17; H4 2.78 0.60 2.60; H5 1.85 0.05 4.03; H6 3.37 -0.79 3.56; C7 1.08 -2.23 3.17; H8 0.56 -1.77 4.03; H9 1.86 -2.91 3.55; H10 0.35 -2.82 2.59; W(s) -0.99 -1.38 -0.04; W(s) -1.79 1.27 0.10; W(s) 1.80 -1.27 0.28; W(s) 0.97 1.39 -0.04"}}, "run_times": ["a search for a fragment's poses with the learned potential PET-MAD (74 atoms): 521 s on 16 vCPUs (Intel Xeon).", "a search for a step's saddles with the learned potential PET-MAD (74 atoms): 1,017 s on 16 vCPUs (Intel Xeon).", "rev-vdW-DF2 search for a saddle and its ends in our DFT code, with the learned potential PET-MAD choosing the steps (74 atoms): 2,190 s on 16 vCPUs (Intel Xeon).", "rev-vdW-DF2 relaxation of a slab in our DFT code (64 atoms): 78 s on 16 vCPUs (Intel Xeon).", "rev-vdW-DF2 single point on a slab in our DFT code, with a search for lower electronic states, 3 runs (64 to 74 atoms): 122 to 655 s each on 16 vCPUs (AMD EPYC, Intel Xeon).", "r²SCAN+rVV10 single point on a slab in our DFT code, with a search for lower electronic states, 2 runs (64 to 74 atoms): 151 to 218 s each on 16 vCPUs (AMD EPYC).", "optB88-vdW single point on a slab in our DFT code, with a search for lower electronic states, 2 runs (64 to 74 atoms): 45 to 63 s each on 16 vCPUs (AMD EPYC).", "RPBE single point on a slab in our DFT code, with a search for lower electronic states, 2 runs (64 to 74 atoms): 29 to 58 s each on 16 vCPUs (AMD EPYC, Intel Xeon).", "searches for saddles and their ends with a learned potential, and not DFT (74 atoms): 18 s on one shared H100.", "rev-vdW-DF2 force constants of an adsorbate by finite differences in our DFT code, 2 runs (74 atoms): 1,114 to 1,304 s each on 16 vCPUs (AMD EPYC, Intel Xeon)."]}